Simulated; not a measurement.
{"formula": "LiAlSiO4", "space_group": "R3", "property": "infrared spectrum", "method": {"name": "r²SCAN, from the harmonic vibrations at Γ and the Born charges", "program": "dft", "known_error": "In our tests of r²SCAN on 200 measured infrared and Raman lines of 41 crystals, half of the frequencies were within 1.6% and nine in ten within 7%, soft ones worst, but no intensity was compared with a measurement."}, "notes": ["By symmetry, the optical modes are 41A + 41E, seen in both Raman and infrared spectra.", "Only a few kinds of bond are examined in naming a mode's motion, so it may also stretch others.", "The lines are at their harmonic, transverse frequencies. Stability away from Γ wasn't calculated. Intensities are areas, averaged over directions and for a mole of the formula as it's written. A relative one has the largest as 100. Brackets give the direction of the field that is absorbed. Only the main shares of the kinetic energy are given.", "The remaining notes are on the crystal's structure and ground state.", "The gap in r²SCAN is typically 20 to 30% too narrow, by our tests."], "caution": "Some of these results are doubtful; see the notes after them.", "values": {"infrared_active_lines": 82, "strongest_line_cm-1": 912, "its_intensity_km_per_mol": 436, "total_intensity_km_per_mol": 4560, "highest_polar_longitudinal_frequency_cm-1": 1093, "lines": [{"frequency_cm-1": 112, "symmetry": "E (⊥ c)", "relative_intensity": 0, "raman_active": true, "kinetic_energy": "O 66%, Si 16%"}, {"frequency_cm-1": 125, "symmetry": "A (∥ c)", "relative_intensity": 0, "raman_active": true, "kinetic_energy": "O 53%, Al 21%, Si 19%"}, {"frequency_cm-1": 148, "symmetry": "A (∥ c)", "relative_intensity": 0, "raman_active": true, "kinetic_energy": "O 48%, Al 24%, Si 22%"}, {"frequency_cm-1": 153, "symmetry": "E (⊥ c)", "relative_intensity": 0, "raman_active": true, "kinetic_energy": "O 55%, Al 21%, Si 18%"}, {"frequency_cm-1": 166, "symmetry": "A (∥ c)", "relative_intensity": 0, "raman_active": true, "kinetic_energy": "O 86%"}, {"frequency_cm-1": 168, "symmetry": "E (⊥ c)", "relative_intensity": 0, "raman_active": true, "kinetic_energy": "O 62%, Si 24%"}, {"frequency_cm-1": 174, "symmetry": "E (⊥ c)", "relative_intensity": 0, "raman_active": true, "kinetic_energy": "O 60%, Al 25%"}, {"frequency_cm-1": 174, "symmetry": "A (∥ c)", "relative_intensity": 0, "raman_active": true, "kinetic_energy": "O 82%"}, {"frequency_cm-1": 193, "symmetry": "A (∥ c)", "relative_intensity": 0, "raman_active": true, "kinetic_energy": "O 84%"}, {"frequency_cm-1": 199, "symmetry": "E (⊥ c)", "relative_intensity": 0, "raman_active": true, "kinetic_energy": "O 80%"}, {"frequency_cm-1": 204, "symmetry": "A (∥ c)", "relative_intensity": 0, "raman_active": true, "kinetic_energy": "O 58%, Si 24%, Al 17%"}, {"frequency_cm-1": 212, "symmetry": "E (⊥ c)", "relative_intensity": 0, "raman_active": true, "kinetic_energy": "O 70%"}, {"frequency_cm-1": 219, "symmetry": "A (∥ c)", "relative_intensity": 2, "raman_active": true, "kinetic_energy": "O 76%"}, {"frequency_cm-1": 234, "symmetry": "E (⊥ c)", "relative_intensity": 0, "raman_active": true, "kinetic_energy": "O 62%, Al 16%"}, {"frequency_cm-1": 242, "symmetry": "A (∥ c)", "relative_intensity": 0, "raman_active": true, "kinetic_energy": "O 47%, Al 25%, Si 21%"}, {"frequency_cm-1": 245, "symmetry": "A (∥ c)", "relative_intensity": 0, "raman_active": true, "kinetic_energy": "O 73%"}, {"frequency_cm-1": 252, "symmetry": "E (⊥ c)", "relative_intensity": 3, "raman_active": true, "kinetic_energy": "O 65%, Al 16%"}, {"frequency_cm-1": 267, "symmetry": "E (⊥ c)", "relative_intensity": 2, "raman_active": true, "kinetic_energy": "O 58%, Si 19%, Al 15%"}, {"frequency_cm-1": 283, "symmetry": "E (⊥ c)", "relative_intensity": 4, "raman_active": true, "kinetic_energy": "O 73%"}, {"frequency_cm-1": 284, "symmetry": "A (∥ c)", "relative_intensity": 4, "raman_active": true, "kinetic_energy": "O 66%, Al 18%"}, {"frequency_cm-1": 299, "symmetry": "A (∥ c)", "relative_intensity": 10, "raman_active": true, "kinetic_energy": "O 78%"}, {"frequency_cm-1": 300, "symmetry": "E (⊥ c)", "relative_intensity": 0, "raman_active": true, "kinetic_energy": "O 57%, Li 16%, Si 15%"}, {"frequency_cm-1": 322, "symmetry": "A (∥ c)", "relative_intensity": 1, "raman_active": true, "kinetic_energy": "O 54%, Al 33%"}, {"frequency_cm-1": 341, "symmetry": "E (⊥ c)", "relative_intensity": 9, "raman_active": true, "kinetic_energy": "O 70%, Al 18%"}, {"frequency_cm-1": 343, "symmetry": "A (∥ c)", "relative_intensity": 2, "raman_active": true, "kinetic_energy": "Li 56%, O 33%"}, {"frequency_cm-1": 350, "symmetry": "E (⊥ c)", "relative_intensity": 31, "raman_active": true, "kinetic_energy": "O 69%"}, {"frequency_cm-1": 361, "symmetry": "A (∥ c)", "relative_intensity": 1, "raman_active": true, "kinetic_energy": "O 61%, Al 18%"}, {"frequency_cm-1": 363, "symmetry": "E (⊥ c)", "relative_intensity": 11, "raman_active": true, "kinetic_energy": "O 61%, Li 28%"}, {"frequency_cm-1": 372, "symmetry": "A (∥ c)", "relative_intensity": 0, "raman_active": true, "kinetic_energy": "O 40%, Li 36%"}, {"frequency_cm-1": 373, "symmetry": "E (⊥ c)", "relative_intensity": 1, "raman_active": true, "kinetic_energy": "Li 45%, O 39%"}, {"frequency_cm-1": 373, "symmetry": "A (∥ c)", "relative_intensity": 0, "raman_active": true, "kinetic_energy": "O 66%"}, {"frequency_cm-1": 397, "symmetry": "E (⊥ c)", "relative_intensity": 21, "raman_active": true, "kinetic_energy": "Li 45%, O 38%"}, {"frequency_cm-1": 401, "symmetry": "E (⊥ c)", "relative_intensity": 10, "raman_active": true, "kinetic_energy": "Li 54%, O 31%"}, {"frequency_cm-1": 406, "symmetry": "A (∥ c)", "relative_intensity": 0, "raman_active": true, "kinetic_energy": "Li 45%, O 42%"}, {"frequency_cm-1": 427, "symmetry": "E (⊥ c)", "relative_intensity": 0, "raman_active": true, "kinetic_energy": "O 57%, Li 17%, Al 15%"}, {"frequency_cm-1": 427, "symmetry": "A (∥ c)", "relative_intensity": 2, "raman_active": true, "kinetic_energy": "Li 65%, O 26%"}, {"frequency_cm-1": 444, "symmetry": "E (⊥ c)", "relative_intensity": 0, "raman_active": true, "kinetic_energy": "O 52%, Li 36%"}, {"frequency_cm-1": 446, "symmetry": "A (∥ c)", "relative_intensity": 14, "raman_active": true, "kinetic_energy": "Li 66%, O 26%"}, {"frequency_cm-1": 449, "symmetry": "E (⊥ c)", "relative_intensity": 12, "raman_active": true, "kinetic_energy": "Li 44%, O 38%"}, {"frequency_cm-1": 450, "symmetry": "A (∥ c)", "relative_intensity": 0, "raman_active": true, "kinetic_energy": "Li 63%, O 16%"}, {"frequency_cm-1": 462, "symmetry": "A (∥ c)", "relative_intensity": 0, "raman_active": true, "kinetic_energy": "O 35%, Li 32%, Al 24%"}, {"frequency_cm-1": 462, "symmetry": "E (⊥ c)", "relative_intensity": 32, "raman_active": true, "kinetic_energy": "O 42%, Li 37%"}, {"frequency_cm-1": 464, "symmetry": "A (∥ c)", "relative_intensity": 18, "raman_active": true, "kinetic_energy": "O 61%, Li 27%"}, {"frequency_cm-1": 476, "symmetry": "E (⊥ c)", "relative_intensity": 31, "raman_active": true, "kinetic_energy": "Li 47%, O 37%"}, {"frequency_cm-1": 485, "symmetry": "E (⊥ c)", "relative_intensity": 9, "raman_active": true, "kinetic_energy": "Li 53%, O 37%"}, {"frequency_cm-1": 491, "symmetry": "A (∥ c)", "relative_intensity": 15, "raman_active": true, "kinetic_energy": "O 58%, Li 26%"}, {"frequency_cm-1": 495, "symmetry": "E (⊥ c)", "relative_intensity": 1, "raman_active": true, "kinetic_energy": "Li 39%, O 38%"}, {"frequency_cm-1": 497, "symmetry": "A (∥ c)", "relative_intensity": 36, "raman_active": true, "kinetic_energy": "O 54%, Si 18%, Al 16%"}, {"frequency_cm-1": 511, "symmetry": "A (∥ c)", "relative_intensity": 3, "raman_active": true, "kinetic_energy": "Li 49%, O 35%"}, {"frequency_cm-1": 517, "symmetry": "E (⊥ c)", "relative_intensity": 2, "raman_active": true, "kinetic_energy": "O 49%, Li 29%"}, {"frequency_cm-1": 546, "symmetry": "A (∥ c)", "relative_intensity": 0, "raman_active": true, "kinetic_energy": "O 67%, Al 18%"}, {"frequency_cm-1": 557, "symmetry": "A (∥ c)", "relative_intensity": 0, "raman_active": true, "kinetic_energy": "O 71%"}, {"frequency_cm-1": 565, "symmetry": "E (⊥ c)", "relative_intensity": 12, "raman_active": true, "kinetic_energy": "O 66%, Al 21%"}, {"frequency_cm-1": 594, "symmetry": "E (⊥ c)", "relative_intensity": 1, "raman_active": true, "kinetic_energy": "O 55%, Al 34%"}, {"frequency_cm-1": 613, "symmetry": "E (⊥ c)", "relative_intensity": 0, "raman_active": true, "kinetic_energy": "O 66%, Si 20%"}, {"frequency_cm-1": 614, "symmetry": "A (∥ c)", "relative_intensity": 9, "raman_active": true, "kinetic_energy": "O 70%, Al 20%"}, {"frequency_cm-1": 661, "symmetry": "E (⊥ c)", "relative_intensity": 4, "raman_active": true, "kinetic_energy": "O 53%, Si 24%, Al 22%"}, {"frequency_cm-1": 690, "symmetry": "E (⊥ c)", "relative_intensity": 50, "raman_active": true, "kinetic_energy": "O 43%, Al 39%, Si 18%"}, {"frequency_cm-1": 690, "symmetry": "A (∥ c)", "relative_intensity": 0, "raman_active": true, "kinetic_energy": "O 39%, Al 35%, Si 25%"}, {"frequency_cm-1": 696, "symmetry": "A (∥ c)", "relative_intensity": 0, "raman_active": true, "kinetic_energy": "Al 40%, O 37%, Si 23%"}, {"frequency_cm-1": 706, "symmetry": "A (∥ c)", "relative_intensity": 39, "raman_active": true, "kinetic_energy": "Al 39%, O 35%, Si 25%"}, {"frequency_cm-1": 707, "symmetry": "E (⊥ c)", "relative_intensity": 56, "raman_active": true, "kinetic_energy": "O 40%, Al 38%, Si 22%"}, {"frequency_cm-1": 722, "symmetry": "E (⊥ c)", "relative_intensity": 6, "raman_active": true, "kinetic_energy": "O 42%, Al 40%, Si 18%"}, {"frequency_cm-1": 743, "symmetry": "A (∥ c)", "relative_intensity": 0, "raman_active": true, "kinetic_energy": "O 41%, Al 39%, Si 18%"}, {"frequency_cm-1": 772, "symmetry": "E (⊥ c)", "relative_intensity": 1, "raman_active": true, "kinetic_energy": "O 48%, Al 36%, Si 16%"}, {"frequency_cm-1": 774, "symmetry": "A (∥ c)", "relative_intensity": 2, "raman_active": true, "kinetic_energy": "O 53%, Al 37%"}, {"frequency_cm-1": 912, "symmetry": "A (∥ c)", "relative_intensity": 100, "raman_active": true, "kinetic_energy": "O 80%, Si 19%", "motion": "stretches Si–O"}, {"frequency_cm-1": 921, "symmetry": "E (⊥ c)", "relative_intensity": 50, "raman_active": true, "kinetic_energy": "O 71%, Si 25%", "motion": "stretches Si–O"}, {"frequency_cm-1": 937, "symmetry": "E (⊥ c)", "relative_intensity": 75, "raman_active": true, "kinetic_energy": "O 68%, Si 29%", "motion": "stretches Si–O"}, {"frequency_cm-1": 938, "symmetry": "A (∥ c)", "relative_intensity": 6, "raman_active": true, "kinetic_energy": "O 67%, Si 32%", "motion": "stretches Si–O"}, {"frequency_cm-1": 939, "symmetry": "E (⊥ c)", "relative_intensity": 81, "raman_active": true, "kinetic_energy": "O 66%, Si 32%", "motion": "stretches Si–O"}, {"frequency_cm-1": 941, "symmetry": "A (∥ c)", "relative_intensity": 4, "raman_active": true, "kinetic_energy": "O 63%, Si 36%", "motion": "stretches Si–O"}, {"frequency_cm-1": 960, "symmetry": "E (⊥ c)", "relative_intensity": 91, "raman_active": true, "kinetic_energy": "O 70%, Si 25%", "motion": "stretches Si–O"}, {"frequency_cm-1": 961, "symmetry": "A (∥ c)", "relative_intensity": 42, "raman_active": true, "kinetic_energy": "O 74%, Si 24%", "motion": "stretches Si–O"}, {"frequency_cm-1": 965, "symmetry": "A (∥ c)", "relative_intensity": 14, "raman_active": true, "kinetic_energy": "O 76%, Si 21%", "motion": "stretches Si–O"}, {"frequency_cm-1": 976, "symmetry": "A (∥ c)", "relative_intensity": 10, "raman_active": true, "kinetic_energy": "O 76%, Si 16%", "motion": "stretches Si–O"}, {"frequency_cm-1": 981, "symmetry": "E (⊥ c)", "relative_intensity": 30, "raman_active": true, "kinetic_energy": "O 83%", "motion": "stretches Si–O"}, {"frequency_cm-1": 985, "symmetry": "A (∥ c)", "relative_intensity": 20, "raman_active": true, "kinetic_energy": "O 75%, Si 18%", "motion": "stretches Si–O"}, {"frequency_cm-1": 991, "symmetry": "E (⊥ c)", "relative_intensity": 5, "raman_active": true, "kinetic_energy": "O 78%", "motion": "stretches Si–O"}, {"frequency_cm-1": 1016, "symmetry": "E (⊥ c)", "relative_intensity": 35, "raman_active": true, "kinetic_energy": "O 70%, Si 28%", "motion": "stretches Si–O"}, {"frequency_cm-1": 1052, "symmetry": "E (⊥ c)", "relative_intensity": 5, "raman_active": true, "kinetic_energy": "O 66%, Si 32%", "motion": "stretches Si–O"}, {"frequency_cm-1": 1057, "symmetry": "A (∥ c)", "relative_intensity": 0, "raman_active": true, "kinetic_energy": "O 68%, Si 30%", "motion": "stretches Si–O"}]}, "structure": {"cell": {"a": 13.473, "c": 8.986}, "sites": [["Li", "9b", 0.0168, 0.2061, 0], ["Li", "9b", 0.1438, 0.6869, 0.164], ["Al", "9b", 0.0177, 0.2147, 0.3317], ["Al", "9b", 0.1362, 0.6783, 0.4983], ["Si", "9b", 0.0111, 0.2091, 0.6662], ["Si", "9b", 0.1365, 0.6829, 0.8327], ["O", "9b", 0.0107, 0.3417, 0.3321], ["O", "9b", 0.0116, 0.6745, 0.8329], ["O", "9b", 0.0673, 0.2009, 0.5085], ["O", "9b", 0.0865, 0.2098, 0.807], ["O", "9b", 0.1036, 0.216, 0.1848], ["O", "9b", 0.1996, 0.7335, 0.6727], ["O", "9b", 0.2138, 0.7623, 0.9708], ["O", "9b", 0.2156, 0.1173, 0.683]], "relaxed_in": "r²SCAN", "starting_structure": "a measured one from the Crystallography Open Database"}, "ground_state": {"method": "r²SCAN", "program": "dft", "energy_above_hull_meV_per_atom": 0, "magnetic_order": "none"}, "notes_on_the_results": {"notes": ["The second strongest line, at 960 cm⁻¹, is 91% as strong as the strongest, so a small error could make them change places.", "The Born charges, as means over directions and each element's atoms, are 1.04 for Li, 2.69 for Al, 3.07 for Si and −1.70 for O. A line's dipole needn't follow from the mean Born charges, since their principal values run from −2.56 to −1.16 for O."]}, "run_times": {"this_property": ["r²SCAN DFPT Γ-point phonons, permittivity and Born charges with their ground state (42 atoms, 3×3×3 k-mesh, further k-points of its own for the field's response): 73 s on 16 vCPUs (AMD EPYC)."]}}